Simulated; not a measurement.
{"formula": "K2Mg2Ge2O7", "space_group": "P-31m", "property": "relaxed structure and formation energy", "method": {"name": "r²SCAN", "program": "dft", "known_error": "On oxides and halides in our tests, it missed measured formation enthalpies by 0.07 eV per atom and volumes by 1% on average. Its competing phases and elements may have used any of our builds. Put on one zero, their energies agreed within 0.13 meV per atom in nine of ten, but about one magnetic run in fifty ended in another state."}, "notes": ["A learned potential took the relaxation's first steps, and DFT finished it. No distortion of lower symmetry was looked for, except any that an order of spins or orbitals brings, so the crystal may be unstable against one.", "The hull is built from a list of measured and predicted phases of these elements, in the same method. Most of those were relaxed by a learned potential and then loosely by DFT, which in a few left the potential's cell as it was.", "A label such as O1 counts that element's sites, in the structure's order.", "The formation energy is relative to bcc K, hcp Mg, diamond Ge and O₂ molecules.", "Our list of phases has no other structure of this formula, so none was compared.", "The gap in r²SCAN is typically 20 to 30% too narrow, by our tests."], "values": {"formation_energy_eV_per_atom": -2.276, "energy_above_hull_meV_per_atom": 0, "cohesive_energy_eV_per_atom": 4.8, "band_gap_eV": 4.38, "gap_is_direct": true, "least_direct_gap_eV": 4.38, "density_g_per_cm3": 4.02, "volume_Å3_per_atom": 12.19, "magnetic_order": "none", "dimensions_of_bonding": 3, "is_polar": false, "nearest_neighbours_Å": {"Ge–O": 1.75, "Mg–O": 2.11, "K–O": 2.8}, "neighbours": {"K": "9 O (6 at 2.80 and 3 at 3.00 Å) and 3 K at 3.00 Å", "Mg": "6 O at 2.11 Å [MgO₆ octahedron]", "Ge": "4 O (3 at 1.75 and 1 at 1.81 Å) [GeO₄ tetrahedron, angles 103 to 115°]", "O1": "2 Ge at 1.81 Å (180° apart) and 6 K at 3.00 Å", "O2": "1 Ge at 1.75 Å, 2 Mg at 2.11 Å and 2 K at 2.80 Å"}, "shortest_distances_of_other_pairs_Å": {"Mg–Mg": 3.0, "Ge–Ge": 3.15, "K–Mg": 3.39, "Mg–Ge": 3.39, "K–Ge": 3.5}, "lowest_mixture_of_other_formulas": [{"formula": "K2MgGe2O6", "space_group": "C222_1", "share_of_atoms": 0.423, "formation_energy_eV_per_atom": -2.142, "structure_is_by_analogy": true}, {"formula": "K2MgGeO4", "space_group": "Pca2_1", "share_of_atoms": 0.308, "formation_energy_eV_per_atom": -2.204, "structure_is_from": "the Materials Project"}, {"formula": "Mg2GeO4", "space_group": "Fd-3m", "share_of_atoms": 0.269, "formation_energy_eV_per_atom": -2.568, "structure_is_from": "the Materials Project"}], "energy_above_that_mixture_meV_per_atom": 0}, "structure": {"cell": {"a": 5.198, "c": 6.774}, "sites": [["K", "2c", "1/3", "2/3", 0], ["Mg", "2d", "1/3", "2/3", 0.5], ["Ge", "2e", 0, 0, 0.2673], ["O", "1a", 0, 0, 0], ["O", "6k", 0.3287, 0, 0.3241]], "relaxed_in": "r²SCAN", "before_relaxation": {"source": "a guess, made by putting other elements into another crystal's structure, and relaxing or resizing it with learned potentials", "space_group": "P-31m", "cell": {"a": 5.201, "c": 6.768}, "sites": [["K", "2c", "1/3", "2/3", 0], ["Mg", "2d", "1/3", "2/3", 0.5], ["Ge", "2e", 0, 0, 0.2675], ["O", "1a", 0, 0, 0], ["O", "6k", 0.3287, 0, 0.3241]]}}, "notes_on_the_results": {"notes": ["Through its 6 O, Mg shares edges with 3 Mg, and corners with 6 Ge. Through its 4 O, Ge shares corners with 6 Mg and 1 Ge (Ge–O–Ge 180°). That count leaves out K.", "The relaxed crystal is itself among the listed phases, one built by analogy with a form of K₂Mg₂Si₂O₇.", "No moments survive from a start with parallel spins.", "The band gap is direct, at Γ."]}, "run_times": {"relaxation_and_ground_state": ["The learned potential PET-MAD, first guess at the structure, which DFT may not use (13 atoms): 12 s on 4 vCPUs (AMD EPYC).", "r²SCAN single point, 2 runs (13 atoms): 9 s (81 k-points, spin-polarised) and 10 s (294 k-points) on 4 vCPUs (Intel Xeon).", "r²SCAN relaxation (13 atoms, 81 k-points, 4 steps): 10 s on 4 vCPUs (Intel Xeon).", "r²SCAN single point with band energies, 2 runs (13 atoms, 81 k-points): 7 s (bands at 3 k-points) and 12 s (bands at 50 k-points) on 4 vCPUs (Intel Xeon).", "Together these used 4.0 vCPU-minutes."]}}